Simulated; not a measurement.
{"formula": "Rb2LiAsI6", "space_group": "I4", "property": "orbital make-up of the electronic states", "method": {"name": "r²SCAN+rVV10, with Löwdin's projections of the states", "program": "our DFT code", "known_error": "In our tests on 61 crystals, our DFT code and VASP agreed within 0.05 eV on a centre and 1 point on a share nine times in ten, but another choice of orbitals often changes a share by 10 to 60% of itself, and typically moves a centre by 0.1 eV, or by 0.3 for an early metal's d and 0.7 for a metal's p."}, "notes": ["Our DFT code projects the states on free atoms' orbitals, made orthogonal by Löwdin's method, and our own script averages over energy, so counts and shares are approximate.", "A shell's centre is the mean energy of the middle 80% of its filled states, over all its element's atoms, and its marks are the means around their 10% and 90% points. Its count includes its share of the bonds, so a formally empty shell has one too.", "Energies are from the valence-band top, and states are counted down to −17 eV. A shell may have gaps between its marks, so its centre is a mean and needn't be a level. Weight in a distant band can pull a mark far out, and the centre too.", "The shares of the highest filled and the lowest empty state are means over any states that are degenerate with them. Those within 0.3 eV can differ, since a flatter band nearby can outweigh that state.", "The rest of the states lies in shells that aren't named, such as most elements' outer s, or in no orbital, as between the atoms. Most metals' empty p shells aren't projected on, so their neighbours' counts and shares take in part of that weight.", "These states are calculated without spin–orbit coupling, which would split I 5p and Rb 4p.", "The remaining notes are on the crystal's structure and ground state.", "The gap of a halide in r²SCAN+rVV10 is typically 25 to 35% too narrow, by our tests.", "With spin–orbit coupling a gap in r²SCAN+rVV10 is usually too narrow, so it needn't be nearer the real one than the gap without."], "values": {"filled_shells": {"Rb 4p": {"electrons_per_atom": 6.0, "centre_eV": -10.11, "lower_mark_eV": -10.2, "upper_mark_eV": -10.1}, "As 4s": {"electrons_per_atom": 2.0, "centre_eV": -10.05, "lower_mark_eV": -13.1, "upper_mark_eV": -2.3}, "As 4p": {"electrons_per_atom": 2.7, "centre_eV": null, "lower_mark_eV": null, "upper_mark_eV": -2.4}, "I 5p": {"electrons_per_atom": 5.4, "centre_eV": -1.35, "lower_mark_eV": -3.2, "upper_mark_eV": -0.4}}, "shares_within_0.3_eV_of_the_valence_band_top_percent": {"I 5p": 94, "As 4s": 4, "the rest": 1}, "shares_within_0.3_eV_of_the_conduction_band_bottom_percent": {"As 4p": 50, "I 5p": 33, "the rest": 17}, "shares_of_the_highest_filled_state_percent": {"I 5p": 94, "As 4s": 5, "the rest": 1}, "shares_of_the_lowest_empty_state_percent": {"As 4p": 49, "I 5p": 29, "the rest": 21}}, "structure": {"cell": {"a": 7.83, "c": 12.407}, "sites": [["Rb", "4b", 0, 0.5, 0], ["Li", "2a", 0, 0, 0.2052], ["As", "2a", 0, 0, 0.7405], ["I", "2a", 0, 0, 0.5181], ["I", "2a", 0, 0, 0.9841], ["I", "8c", 0.1878, 0.6906, 0.251]], "relaxed_in": "r²SCAN+rVV10", "starting_structure": "a calculated one from the Alexandria database"}, "ground_state": {"method": "r²SCAN+rVV10", "program": "our DFT code", "energy_above_hull_meV_per_atom": 31, "magnetic_order": "none"}, "notes_on_the_results": {"notes": ["Part of As 4p lies far down, among the s bands, which pull its lower mark down to −9.6 eV, and can pull its centre too, which comes out at −4.01 eV, so neither is given as a value.", "The highest energy at which Rb 4p holds most of the states is −10.03 eV, and the next band begins 0.25 eV above that."]}, "run_times": {"this_property": ["Our DFT code, r²SCAN+rVV10 single point with density of states (10 atoms, 4×4×4 k-mesh, 9×9×9 k-mesh for the density of states): 26 s on 16 vCPUs (AMD EPYC)."]}}